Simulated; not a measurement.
{"formula": "ZrIBr", "space_group": "P2_1/m", "property": "spin–orbit splittings at the band edges", "method": {"name": "r²SCAN with spin–orbit coupling", "program": "dft", "known_error": "In our tests on 11 semiconductors with no atom heavier than tellurium, r²SCAN's split-off energies were typically 5% under the measured ones (in Carrier and Wei, arXiv:cond-mat/0403409), while its gaps are usually too narrow, and its spin splittings have had only one test against measurement (Sakano et al., arXiv:1205.3005)."}, "notes": ["The bands, and so the gap, were made self-consistent with spin–orbit coupling, with no atom moved.", "The crystal has an inversion, which with time reversal keeps every level twofold, so no band's spins are split.", "Coordinates of k are in the reciprocal axes of the conventional cell."], "caution": "The crystal's structure or ground state is in some doubt; see the notes after the results.", "values": {"r²SCAN_gap_without_the_coupling_eV": 0.22, "r²SCAN_gap_with_the_coupling_eV": 0.22, "valence_top_at": "near k = (0, 0.15, 0.5)", "conduction_bottom_at": "near k = (0.5, 0.16, 0)", "valence_spin_splitting_meV": 0, "valence_spin_splitting_coefficient_α_eV_Å": 0, "conduction_spin_splitting_meV": 0, "conduction_spin_splitting_coefficient_α_eV_Å": 0}, "structure": {"cell": {"a": 6.709, "b": 3.625, "c": 7.123, "beta": 91.17}, "sites": [["Zr", "2e", 0.1866, 0.25, 0.0061], ["I", "2e", 0.5829, 0.25, 0.2384], ["Br", "2e", 0.9113, 0.25, 0.7163]], "relaxed_in": "r²SCAN+rVV10", "starting_structure": "a calculated one from the Alexandria database"}, "ground_state": {"method": "r²SCAN+rVV10", "program": "dft", "energy_above_hull_meV_per_atom": 31, "magnetic_order": "none"}, "notes_on_the_results": {"notes": ["Without the coupling, neither edge is a threefold level that lies clear of the other bands, so no split-off energy is given.", "The remaining notes are on the crystal's structure and ground state.", "In r²SCAN+rVV10, a gap as narrow as this crystal's is often half the real one, or less."]}, "run_times": {"this_property": ["r²SCAN single point, 2 runs (6 atoms): 5 s (60 k-points) and 9 s (216 k-points) on 4 vCPUs (AMD EPYC).", "r²SCAN single point with band energies (6 atoms, 144 k-points, bands at 224 k-points): 9 s on 16 vCPUs (AMD EPYC).", "r²SCAN single point with band energies, 2 runs (6 atoms, 144 k-points): 8 s (bands at 25 k-points) and 8 s (bands at 15 k-points) on 4 vCPUs (AMD EPYC).", "r²SCAN+SOC single point with band energies (6 atoms, 80 k-points, with a search for the band edges over many further k-points): 9 s on 16 vCPUs (Intel Xeon).", "Together these used 6.8 vCPU-minutes."]}}